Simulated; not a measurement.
{"formula": "CuSb2F8", "space_group": "C2/m", "property": "effective masses", "method": {"name": "r²SCAN+rVV10 without spin–orbit coupling or phonons, as the bare bands' conductivity masses, averaged over each edge's carriers at 300 K", "program": "The DFT code and BoltzTraP2 26.3.1"}, "notes": ["A carrier's mass is the harmonic mean over directions.", "The distance to the next band is the least at one k-point, among the states within 0.1 eV of the edge.", "Spin–orbit coupling on its heavy atoms can change the masses markedly.", "The moments are held in their order, which a real crystal may have lost at 300 K. Another order, even of nearly the same energy, can halve or double a heavy mass.", "The remaining notes are on the crystal's structure and ground state.", "Without a U, the gap in r²SCAN+rVV10 of a compound with moments on an open d shell can be several times too narrow.", "r²SCAN+rVV10 can choose the wrong magnetic order, or give one to a crystal that really has none."], "caution": "Some of these results are doubtful; see the notes after them.", "structure": {"cell": {"a": 9.626, "b": 7.507, "c": 4.766, "beta": 106.62}, "sites": [["Cu", "2a", 0, 0, 0], ["Sb", "4i", 0.3001, 0, 0.5724], ["F", "4i", 0.1167, 0, 0.7572], ["F", "4i", 0.3889, 0, 0.2414], ["F", "8j", 0.1552, 0.1684, 0.2992]], "relaxed_in": "r²SCAN+rVV10", "starting_structure": "a calculated one from the Alexandria database"}, "values": {"electron_mass_mₑ": 17, "electron_masses_by_direction_mₑ": {"at 4° from c": 12, "along b": 17, "at 4° from the normal to the bc plane": 36}, "electron_density_of_states_mass_mₑ": 16, "effective_density_of_conduction_states_at_300_K_per_cm3": 1.6e+21, "distance_to_the_next_conduction_band_of_its_spin_eV": 2.97, "hole_mass_mₑ": 5.8, "hole_masses_by_direction_mₑ": {"at 24° from [101]": 3.2, "along b": 5.5, "at 14° from [10−1]": 41}, "hole_density_of_states_mass_mₑ": 14, "effective_density_of_valence_states_at_300_K_per_cm3": 1.3e+21, "distance_to_the_next_valence_band_of_its_spin_eV": 0.06}, "ground_state": {"method": "r²SCAN+rVV10", "program": "dft", "energy_above_hull_meV_per_atom": 73, "magnetic_order": "antiferromagnetic"}, "notes_on_the_results": {"notes": ["The gap of these bands, 1.56 eV, is well under HSE06's, 3.56, but HSE06 can overstate the gaps of such compounds, so either may be the nearer.", "The magnetic cell is twice as large as the crystal's primitive cell. That folds the bands, so the next band can be the same one, brought from another wavevector."], "on_the_method": {"known_error": "We have no test on magnets or on bands as narrow as its electrons' and holes', whose masses depend strongly on the functional, and whose real carriers often hop as small polarons."}}, "run_times": {"this_property": ["r²SCAN+rVV10 single point with band energies, 6 runs (22 atoms, 128 k-points, spin-polarised): from 16 s (bands at 2 k-points) to 77 s (bands at 320 k-points) on 16 vCPUs (AMD EPYC), summing to 4.6 min.", "BoltzTraP2, band interpolation and Boltzmann transport (22 atoms, 8 bands, 429 irreducible k-points): 6 s on 4 vCPUs (Intel Xeon).", "Together these used 75 vCPU-minutes."]}}